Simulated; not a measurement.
{"formula": "NiIr4", "space_group": "I4/m", "property": "orbital make-up of the electronic states", "method": {"name": "r²SCAN, with Löwdin's projections of the states", "program": "our DFT code", "known_error": "In our tests on 61 crystals, our DFT code and VASP agreed within 0.05 eV on a centre and 1 point on a share nine times in ten, but another choice of orbitals often changes a share by 10 to 60% of itself, and typically moves a centre by 0.1 eV, or by 0.3 for an early metal's d and 0.7 for a metal's p."}, "notes": ["Our DFT code projects the states on free atoms' orbitals, made orthogonal by Löwdin's method, and our own script averages over energy, so counts and shares are approximate.", "A shell's centre is the mean energy of the middle 80% of its filled states, over all its element's atoms, and its marks are the means around their 10% and 90% points. Its count includes its share of the bonds, so a formally empty shell has one too.", "Energies are from the Fermi level, and states are counted down to −12 eV. A shell may have gaps between its marks, so its centre is a mean and needn't be a level. Weight in a distant band can pull a mark far out, and the centre too.", "Densities of states are of both spins, and are converged to about 5%, except beside narrow peaks and in dips. Those at the Fermi level are averaged over about 0.1 eV, so beside a steep edge they take in its tail.", "The rest of the states lies in shells that aren't named, such as most elements' outer s, or in no orbital, as between the atoms. Most metals' empty p shells aren't projected on, so their neighbours' counts and shares take in part of that weight.", "These states are calculated without spin–orbit coupling, which would split Ir 5d.", "The remaining notes are on the crystal's structure and ground state.", "r²SCAN can give a metal moments that are too large, or that the real one lacks, and can choose the wrong order."], "structure": {"cell": {"a": 5.993, "c": 3.783}, "sites": [["Ni", "2a", 0, 0, 0], ["Ir", "8h", 0.2016, 0.3983, 0]], "relaxed_in": "r²SCAN", "starting_structure": "a calculated one from the Alexandria database"}, "values": {"filled_shells": {"Ni 3d": {"electrons_per_atom": 8.7, "centre_eV": -2.24, "lower_mark_eV": -4.5, "upper_mark_eV": -0.7}, "Ir 5d": {"electrons_per_atom": 7.9, "centre_eV": -3.86, "lower_mark_eV": -6.7, "upper_mark_eV": -0.8}}, "states_at_the_fermi_level_per_eV_per_atom": 1.01, "mean_states_per_eV_per_atom_in_ranges_from_the_fermi_level": {"−1.5 to 0 eV": 1.14, "−0.3 to 0 eV": 1.01, "0 to 0.3 eV": 0.98, "0 to 1.5 eV": 0.94}, "shares_at_the_fermi_level_percent": {"Ir 5d": 68, "Ni 3d": 26, "the rest": 6}, "states_at_the_fermi_level_per_eV_per_atom_of_its_element": {"Ni 3d": 1.31, "Ir 5d": 0.86}}, "ground_state": {"method": "r²SCAN", "program": "our DFT code", "energy_above_hull_meV_per_atom": 17, "magnetic_order": "ferromagnetic"}, "notes_on_the_results": {"notes": ["Within 1.5 eV of the Fermi level the density of states, per eV and atom and averaged over about 0.1 eV, is highest (1.40) at the lower end of that range. Within 1.5 eV of the Fermi level it is lowest (0.60) at the upper end of that range."]}, "run_times": {"this_property": ["Our DFT code, r²SCAN single point with density of states (5 atoms, 11×11×11 k-mesh, 21×21×21 k-mesh for the density of states, spin-polarised): 51 s on 16 vCPUs (AMD EPYC)."]}}